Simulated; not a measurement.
{"film": "amorphous In–Ga–Zn oxide (In:Ga:Zn = 10:1:1)", "defect": "an oxygen vacancy", "method": "Plane-wave PAW DFT in VASP 6.6.1, with the potentials In_d, Ga_d_GW, Zn, O and H, at 450 eV, in a periodic amorphous cell of about 72 metal atoms, made self-consistent at the one k-point (¼, ¼, ¼). Each run begins with a rough one in PBEsol, which in a charged cell gives a BRMIX warning, as it starts from neutral atoms. Every run is a single point at a structure that r²SCAN relaxed in our DFT code, in a cell that a learned potential had quenched. A defect's structure is a minimum from a search about one site. It needn't be the lowest there, nor its charge the stable one. The cell has one defect for about 100 O, and a uniform background cancels any charge. Its O are matched to the perfect film's by the least movement, which also names any vacant site, and a distance from the defect is from the nearest of that site and its H. r²SCAN and LAK are meta-GGAs, and HSE06 is a screened hybrid. A quadrupole coupling, as NMR sees it, is C_Q = eQV_zz/h, where V_zz is the largest principal value in size of the electric field gradient at the nucleus, with the atoms at rest and no spin. η is that tensor's asymmetry, from 0 to 1, and near 1 the sign of C_Q means little. Q is 2.85783 for ²H, −25.58 for ¹⁷O, 772 for ¹¹⁵In, 107 for ⁷¹Ga and 122 for ⁶⁷Zn, in mb (Pyykkö, Mol. Phys. 116, 1328, 2018), the last good to 8%. The cores are frozen, so their polarisation is left out. The atoms described are any H, any hydroxyl's O, the nearest metal to any H on metal and, where electrons are trapped, the nearby metal or pair of metals whose spheres gain most s electrons in r²SCAN. Beside an H, those must also match the metals that hold the electrons in our DFT code. If that leaves no O or no metal, the most changed one is added, which is that within 4 Å whose 1s level the defect moves most, up or down. In, Ga and Zn count as bonded to O within 2.65, 2.35 and 2.5 Å, and to H within 2.45, 2.2 and 2.25, and H to O within 1.3.", "film's_making": "The film is modelled by 7 cubic, periodic and stoichiometric cells of 177 atoms, with no surface and no hydrogen of their own. A learned potential cooled each from a melt, at 30 K/ps from 1,900 to 700 K, at no pressure. Most compositions were cooled more slowly, but those like this one then tend to crystallise. 1 more of this film's cells was dropped for beginning to crystallise. r²SCAN relaxed the cells to zero pressure, though a cube keeps a shear stress of about 1 GPa, and aged them: it put a vacancy (neutral, and +2) or a proton at each O, or a hydride beside each metal atom, relaxed, undid that and relaxed again, and kept any form that was over 0.04 eV lower with no O–O or metal–metal bond. A wider search can still find lower ones. A sputtered or ALD film isn't made so, and its structure may differ.", "known_errors": "Against PySCF's r²SCAN with all electrons in 11 small molecules, the gradients at In, Ga and Zn were on average 10 to 12% too small with the usual potentials, and 2 to 4% with semicore ones, which free the next s and p shells. With either they were about 4% too small at O, and 3% too large at H. In four cells of amorphous InGaZnO₄, semicore potentials raised In's by 10%, Ga's by 9% and Zn's by 4%. No value here is corrected for that. In five defects' cells with the usual potentials, a cutoff of 600 eV or four k-points moved an element's in r²SCAN by under 1% on average. No larger cell was tried, and no second code has repeated a film.", "lab_check": "Against seven measured couplings of Zn, Ga and O in crystalline oxides and hydroxides, r²SCAN's median miss was 20%, which misses our bar of 15%, LAK's 20% and HSE06's 18%. r²SCAN's were 20 to 26% too small at three Ga, 43% at the one Zn, and up to 17% too large at three O. With semicore potentials, which we tried afterwards, its median miss was 18%. We found none at In or H, or in a film.", "series": "Quadrupole couplings: oxygen vacancies in amorphous In–Ga–Zn oxide (In:Ga:Zn = 10:1:1)", "cell": {"name": "cell 5, site 167", "atoms_with_no_defect": "In60 Ga6 Zn6 O105", "side_Å": 13.35, "film's_density_g/cm³": 6.57}, "charge": "+2", "metals_about_the_vacant_site_in_the_perfect_film": "In2Zn", "atoms_within_4_Å_of_the_defect_or_described_below,_by_their_numbers_in_this_cell,_xyz_in_Å": "the vacant site: 0.00 0.00 0.00; O 117: 0.52 -0.40 1.91; In 59: -1.82 -1.43 -0.61; Zn 67: 0.37 0.45 -2.41; In 6: 1.81 1.24 1.35; O 139: 0.54 2.64 0.42; O 111: -1.12 -0.68 -2.53; O 81: 1.66 -1.04 -2.48; O 113: -2.37 -1.80 1.39; O 108: 3.20 -0.23 0.80; In 32: 2.88 -1.49 -0.80; O 126: -3.28 0.12 -0.63; O 100: 1.24 2.05 -2.34; O 128: -0.57 -3.12 -1.15; O 88: -1.59 1.47 2.59; In 7: 1.40 -2.11 2.52; In 53: -1.22 3.17 1.35; O 172: 2.17 -2.92 0.70; In 9: -0.12 0.39 3.78; In 42: -3.05 -0.03 2.38; Ga 65: -3.22 1.90 -1.11; In 14: 0.15 -2.51 -3.10", "about_this_form": ["This form is a minimum in r²SCAN, but not in HSE06. Relaxing it in HSE06 in our DFT code led to another structure, with a move of 0.7 Å and a formation energy about 0.1 eV lower. All values here, HSE06's included, are at r²SCAN's structure.", "A wider search in r²SCAN has since found a lower form at this site and charge.", "The film doesn't go back once this defect is undone, so its changes include a lasting rearrangement."], "nuclei": [{"nucleus": "¹⁷O of atom 111", "is": "the most changed O within 4 Å", "neighbours_(and_how_many_O_each_metal_has)": "Zn at 1.88 Å (3 O), In at 2.18 Å (5 O), In at 2.29 Å (6 O), In at 2.36 Å (6 O)", "from_the_defect_Å": 2.85, "in_the_perfect_film": "Zn at 2.02 Å (5 O), In at 2.12 Å (6 O), In at 2.12 Å (5 O), In at 2.33 Å (6 O)", "moved_from_there_Å": 0.21, "in_the_perfect_film_in_r²SCAN": {"C_Q_MHz": 2.19, "η": 0.82}, "C_Q_MHz": {"r²SCAN": 1.5, "LAK": 1.48, "HSE06": -1.56}, "η": {"r²SCAN": 0.94, "LAK": 0.92, "HSE06": 0.86}}, {"nucleus": "⁶⁷Zn of atom 67", "is": "the most changed metal within 4 Å", "neighbours": "O at 1.81, 1.88 and 1.98 Å; nearest metal In at 2.94 Å", "from_the_defect_Å": 2.48, "in_the_perfect_film": "O at 1.90, 1.94, 2.02, 2.19 and 2.23 Å; nearest metal In at 2.93 Å", "moved_from_there_Å": 0.61, "in_the_perfect_film_in_r²SCAN": {"C_Q_MHz": -18.7, "η": 0.85}, "C_Q_MHz": {"r²SCAN": 49.9, "LAK": 50.5, "HSE06": 50.9}, "η": {"r²SCAN": 0.75, "LAK": 0.73, "HSE06": 0.82}}], "other_atoms_within_4_Å": {"columns": "the atom (and its neighbours), its distance from the defect in Å, C_Q in MHz in the perfect film in r²SCAN, the same here in r²SCAN, LAK and HSE06, and η here in r²SCAN", "rows": ["O 117 (In3) 2.02 3.73 -3.42 -3.23 -3.59 0.68", "In 59 (5 O, was 6 O) 2.39 -136 187 185 203 0.36", "In 6 (5 O) 2.58 159 228 224 239 0.49", "O 139 (In3) 2.73 5.12 5.15 4.70 5.50 0.58", "O 81 (In3Zn) 3.16 -4.30 -3.86 -3.74 -4.00 0.42", "O 113 (In3, was In4) 3.29 2.81 5.43 5.07 5.72 0.31", "O 108 (In2Zn, was In3Zn) 3.31 2.44 5.73 5.36 5.95 0.26", "In 32 (4 O, was 5 O) 3.34 237 202 200 212 0.69", "O 126 (In2Ga) 3.34 4.19 4.87 4.66 5.01 0.63", "O 100 (In2Zn, was In3Zn) 3.34 -1.82 3.76 3.46 3.98 0.88", "O 128 (In4) 3.37 1.99 1.72 1.58 1.83 0.92", "O 88 (In4) 3.37 -1.91 1.95 1.84 2.05 0.30", "In 7 (5 O) 3.57 -374 -245 -242 -261 0.27", "In 53 (5 O) 3.66 171 100 98 103 0.80", "O 172 (In4) 3.70 -2.26 2.93 2.68 3.12 0.69", "In 9 (6 O) 3.80 -101 129 128 135 0.75", "In 42 (5 O) 3.87 241 275 272 291 0.65", "Ga 65 (4 O) 3.90 19.1 20.2 20.1 20.8 0.21", "In 14 (6 O) 3.99 -198 306 303 321 0.29"]}, "run_times": ["r²SCAN ground state, with core levels and field gradients, in VASP, 2 runs (176 to 177 atoms): 796 to 831 s each on 16 vCPUs (AMD EPYC).", "LAK ground state, with core levels and field gradients, in VASP (176 atoms): 1,001 s on 16 vCPUs (AMD EPYC).", "HSE06 ground state, with core levels and field gradients, in VASP (176 atoms): 4,059 s on 16 vCPUs (AMD EPYC)."]}